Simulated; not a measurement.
{"formula": "C10H11ClN2O2S", "space_group": "P-1", "property": "effective masses", "method": {"name": "r²SCAN+rVV10 without spin–orbit coupling or phonons, as the bare bands' conductivity masses, averaged over each edge's carriers at 300 K", "program": "The DFT code and BoltzTraP2 26.3.1"}, "notes": ["A carrier's mass is the harmonic mean over directions.", "The distance to the next band is the least at one k-point, among the states within 0.1 eV of the edge.", "A density-of-states mass gives the effective density of states at 300 K, and can lie under the conductivity mass where a band isn't parabolic.", "Values are capped at 50 mₑ. A heavier mass is only rough, and the interpolation's noise can make it far too light.", "Coordinates of k are in the reciprocal axes of the conventional cell.", "The remaining notes are on the crystal's structure and ground state.", "In a crystal of molecules, the gap in r²SCAN+rVV10 was typically 35 to 45% narrower than by G₀W₀ in our tests."], "caution": "Some of these results are doubtful; see the notes after them.", "structure": {"cell": {"a": 7.004, "b": 7.275, "c": 11.348, "alpha": 79.52, "beta": 79.02, "gamma": 80.97}, "sites": [["C", "2i", 0.076, 0.0471, 0.2764], ["C", "2i", 0.0966, 0.6313, 0.7091], ["C", "2i", 0.1989, 0.9818, 0.0657], ["C", "2i", 0.2116, 0.7859, 0.0815], ["C", "2i", 0.2766, 0.3483, 0.6564], ["C", "2i", 0.2807, 0.0802, 0.9548], ["C", "2i", 0.3125, 0.6889, 0.9893], ["C", "2i", 0.3527, 0.2628, 0.5429], ["C", "2i", 0.385, 0.9833, 0.8636], ["C", "2i", 0.4023, 0.788, 0.8823], ["H", "2i", 0.0467, 0.2263, 0.1244], ["H", "2i", 0.0599, 0.8478, 0.5687], ["H", "2i", 0.1427, 0.708, 0.1647], ["H", "2i", 0.1626, 0.2738, 0.7161], ["H", "2i", 0.2348, 0.2674, 0.4916], ["H", "2i", 0.2661, 0.2331, 0.9407], ["H", "2i", 0.3197, 0.5372, 0.0011], ["H", "2i", 0.3927, 0.3545, 0.7072], ["H", "2i", 0.4118, 0.1155, 0.5673], ["H", "2i", 0.4588, 0.0573, 0.78], ["H", "2i", 0.4704, 0.3354, 0.4856], ["O", "2i", 0.0693, 0.5627, 0.8165], ["O", "2i", 0.1918, 0.5408, 0.6193], ["N", "2i", 0.0325, 0.8138, 0.6617], ["N", "2i", 0.099, 0.0896, 0.1548], ["S", "2i", 0.1661, 0.848, 0.3587], ["Cl", "2i", 0.4605, 0.3327, 0.2311]], "relaxed_in": "r²SCAN+rVV10", "starting_structure": "a measured one from the Crystallography Open Database"}, "values": {"electron_mass_mₑ": 12, "electron_masses_by_direction_mₑ": {"at 6° from [1−1−1]": 6.2, "at 24° from [101]": 17, "at 28° from [11−1]": 35}, "electron_density_of_states_mass_mₑ": 11, "effective_density_of_conduction_states_at_300_K_per_cm3": 8.6e+20, "conduction_bottom_at": "near k = (0.47, 0.21, 0.65)", "distance_to_the_next_conduction_band_eV": 0.0, "hole_mass_mₑ": 8.4, "hole_masses_by_direction_mₑ": {"along a": 3.0, "at 9° from the normal to the ab plane": 46, "normal to the ac plane": "over 50"}, "hole_density_of_states_mass_mₑ": 9.1, "effective_density_of_valence_states_at_300_K_per_cm3": 6.9e+20, "valence_top_at": "zone-boundary point k = (0.5, 0.5, 0.5)", "distance_to_the_next_valence_band_eV": 0.15}, "ground_state": {"method": "r²SCAN+rVV10", "program": "dft", "energy_above_hull_meV_per_atom": 226, "magnetic_order": "none"}, "notes_on_the_results": {"notes": ["The valence band comes within 0.02 eV of its top at a point near k = (0.47, 0.21, 0.65) too.", "Holes, whose edge lies at the zone-boundary point k = (0.5, 0.5, 0.5): 3.02 mₑ along a, 45.8 at 9° from the normal to the ab plane and 260 normal to the ac plane, with a harmonic mean of 8.39. Their band comes within 0.02 eV of that edge at a point near k = (0.47, 0.21, 0.65), where the gap counts as direct. Their density-of-states mass, with all bands and valleys, is 9.12 mₑ. At the edge's own wavevector, the next band lies 0.25 eV lower. Among the states within 0.1 eV of the edge, that vertical distance falls to about 0.15 eV.", "A check of the slopes at some points suggests that the interpolation makes the electrons about 12% too heavy.", "The remaining notes are on the crystal's structure and ground state.", "Its volume ends 8% smaller than in the measured structure from which it began. The calculation leaves out thermal and zero-point expansion."], "on_the_method": {"known_error": "We have no test on crystals of molecules or on bands as narrow as its electrons' and holes', whose masses depend strongly on the functional, and whose real carriers often hop as small polarons."}}, "run_times": {"this_property": ["r²SCAN+rVV10 single point with band energies, 6 runs (54 atoms, 24 k-points): from 9 s (bands at 1 k-point) to 41 s (bands at 320 k-points) on 16 vCPUs, summing to 2.3 min.", "BoltzTraP2, band interpolation and Boltzmann transport (54 atoms, 5 bands, 369 irreducible k-points): 4 s on 4 vCPUs (AMD EPYC).", "Together these used 37 vCPU-minutes."]}}